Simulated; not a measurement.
{"formula": "BaY2O4", "space_group": "Pnma", "property": "surface energy and band edges", "of": {"face": "(1 0 1)", "terminations": ["half a plane of O, with Y at 1.46 Å beneath it as cut", "O, with O at 0.29 Å, Y at 0.38 Å, half a plane of O at 0.80 Å and BaO at 1.09 Å beneath it as cut"]}, "method": {"name": "r²SCAN on a slab", "program": "dft"}, "notes": ["The cut isn't flat, but goes round some atoms.", "The cut breaks 14.5 Ba–O (2.71 to 2.93 Å) and 7.2 Y–O (2.29 to 2.30 Å) bonds per nm², for the two new faces together.", "The slab's two sides differ, so its energy and stress are their means, and any pair of numbers is in the order of the terminations.", "The slab is bare and stoichiometric. A learned potential (PET-OMat) chose its cut.", "The remaining notes are on the crystal's structure and ground state.", "The gap in r²SCAN is typically 20 to 30% too narrow, by our tests."], "caution": "Some of these results are doubtful; see the notes after them.", "structure": {"cell": {"a": 10.412, "b": 3.455, "c": 12.126}, "sites": [["Ba", "4c", 0.2468, 0.25, 0.149], ["Y", "4c", 0.0736, 0.25, 0.3888], ["Y", "4c", 0.078, 0.25, 0.8911], ["O", "4c", 0.0709, 0.25, 0.5742], ["O", "4c", 0.2906, 0.25, 0.8406], ["O", "4c", 0.384, 0.25, 0.5183], ["O", "4c", 0.4814, 0.25, 0.283]], "relaxed_in": "r²SCAN", "starting_structure": "a calculated one from the Materials Project", "slab": {"atoms": 84, "thickness_A": 23.7, "surface_cell": {"a": 3.46, "b": 15.98, "gamma": 90.0}}}, "values": {"mean_surface_energy_J_per_m2": null, "ionisation_energy_eV": null, "electron_affinity_eV": null}, "ground_state": {"method": "r²SCAN", "program": "dft", "energy_above_hull_meV_per_atom": 0, "magnetic_order": "none"}, "notes_on_the_results": {"notes": ["As cut, the slab has an electric field inside, from a polar cut or from charge that passes between its sides, and it wasn't relaxed. Another termination of this face needn't have one. Such a field tilts a slab's levels, and makes its energy depend on its thickness. So its figures are unreliable, and none is given as a value.", "The remaining notes are on the crystal's structure and ground state.", "Learned potentials relaxed some other structures of this formula and put them higher, and DFT didn't calculate them, so one may still be lower."], "on_the_method": {"known_error": "None applies, since it gives no value."}}, "run_times": {"this_property": ["The learned potential PET-OMat, first guess at the structure, which DFT may not use (28 atoms): 9 s on 4 vCPUs (AMD EPYC).", "The learned potential PET-OMat, screening and relaxations of candidate slabs, 4 runs: from 57 s (at most 128 atoms, 1 face) to 9.9 min (at most 128 atoms, 13 faces) on 16 vCPUs, summing to 15 min.", "r²SCAN relaxation in a fixed cell, 5 runs (cell with vacuum): from 59 s (28 atoms, 10 k-points, 5 steps) to 24 min (112 atoms, 6 k-points, 6 steps) on 16 vCPUs, summing to 55 min.", "r²SCAN single point, 5 runs: from 17 s (28 atoms, 8 k-points, cell with vacuum) to 39 s (28 atoms, 12 k-points, cell with vacuum) on 4 vCPUs (AMD EPYC), summing to 2.1 min.", "r²SCAN single point, 6 runs: from 18 s (56 atoms, 18 k-points) to 5.7 min (84 atoms, 12 k-points, cell with vacuum) on 16 vCPUs, summing to 10 min.", "r²SCAN single point with band energies, 2 runs (cell with vacuum): 1.8 min (56 atoms, 12 k-points, bands at 23 k-points) and 13 min (112 atoms, 6 k-points, bands at 14 k-points) on 16 vCPUs.", "r²SCAN single point with band energies, 2 runs (28 atoms, bands at 1 k-point): 16 s (12 k-points) and 16 s (24 k-points) on 4 vCPUs (AMD EPYC).", "HSE06 single point, 3 runs: from 69 s (28 atoms, 12 k-points) to 11 min (56 atoms, 2 k-points, cell with vacuum) on 16 vCPUs, summing to 19 min.", "Together these used 31 vCPU-hours.", "These runs were for 4 cuts of its faces together."]}}